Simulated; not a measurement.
{"formula": "NaCuO", "space_group": "I4/mmm", "property": "band gap under pressure", "method": {"name": "r²SCAN, from cells of slightly less and more volume with the shape and atoms relaxed, at 0 K", "program": "dft", "known_error": "In our tests of r²SCAN on nine mostly stiff crystals without moments, the gap's dE/d ln V was on average 1.0 eV from the measured one and its dE/dP 7 meV per GPa, though a soft crystal's error per GPa can be many times that."}, "notes": ["The remaining notes are on the crystal's structure and ground state.", "r²SCAN puts Cu's and Ag's filled d levels too high, so such a compound's gap is typically 0.8 to 1.5 eV too narrow, and can close."], "values": {"gap_slope_with_pressure_meV_per_GPa": 31.5, "gap_slope_with_log_volume_eV": -1.64, "least_direct_gap_slope_with_log_volume_eV": -1.46, "hydrostatic_bulk_modulus_GPa": 51.9}, "structure": {"cell": {"a": 8.748, "c": 4.665}, "sites": [["Na", "8i", 0.3268, 0, 0], ["Cu", "8h", 0.3511, 0.3511, 0], ["O", "8j", 0.2052, 0.5, 0]], "relaxed_in": "r²SCAN", "starting_structure": "a measured one from the Crystallography Open Database"}, "ground_state": {"method": "r²SCAN", "program": "dft", "energy_above_hull_meV_per_atom": 0, "band_gap_eV": 1.67, "magnetic_order": "none"}, "notes_on_the_results": {"notes": ["With 2% less and more volume (steps of 0.02 in ln V), and the shape and atoms relaxed, the pressure changes by +1.09 and −0.99 GPa, which is a bulk modulus of 51.9 GPa. Each 1% of volume changes a by 0.28% and c by 0.44%.", "The r²SCAN gap changes by +31 meV when squeezed and by −34 meV when stretched, so dE/d ln V is −1.64 eV and dE/dP is 31.5 meV per GPa.", "The least direct gap changes by +28 meV when squeezed and by −30 meV when stretched, so its dE/d ln V is −1.46 eV and its dE/dP is 28.1 meV per GPa."]}, "run_times": {"this_property": ["r²SCAN relaxation in a fixed cell, 2 runs (12 atoms, 256 k-points): 7 s (1 step) and 14 s (3 steps) on 4 vCPUs (AMD EPYC 9R45).", "r²SCAN relaxation in a fixed cell, 3 runs (12 atoms, 256 k-points): from 8 s (3 steps) to 11 s (4 steps) on 16 vCPUs (AMD EPYC), summing to 29 s.", "r²SCAN single point with band energies, 3 runs (12 atoms): from 7 s to 8 s (both of those: 48 k-points, bands at 34 k-points) on 4 vCPUs (AMD EPYC), summing to 22 s.", "Together these used 11 vCPU-minutes."]}}